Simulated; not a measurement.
{"formula": "CuNiSnO4", "space_group": "Imma", "property": "magnetocrystalline anisotropy and orbital moments", "method": {"name": "r²SCAN with spin–orbit coupling, by second variation with a local stand-in for r²SCAN's exchange–correlation kernel in the spins' response", "program": "dft", "known_error": "On insulators with first-row d³ or high-spin d⁵ ions in our tests, it missed the measured anisotropy by up to 0.35 meV per magnetic atom."}, "notes": ["The finest k-mesh has 1,440 points, with 173 empty bands and a smearing of 0.1 eV.", "An element's sites are numbered as they come in the structure.", "The remaining notes are on the crystal's structure and ground state.", "In our tests on ten oxides and oxychlorides of divalent Cu, the gap in r²SCAN with a U missed measured ones by 0.4 eV on average, and was from 1.0 too narrow to 0.4 too wide.", "r²SCAN+U can choose the wrong magnetic order, or give one to a crystal that really has none.", "Where Cu is beyond divalent, the gap and the moments can be false: r²SCAN with a U gave both to LaCuO₃, whose films are paramagnetic metals (Wang et al., arXiv:2504.07369, 2025)."], "caution": "Some of these results are doubtful; see the notes after them.", "structure": {"cell": {"a": 6.118, "b": 6.34, "c": 8.102}, "sites": [["Cu", "4e", 0, 0.25, 0.6439], ["Ni", "4c", 0.25, 0.25, 0.25], ["Sn", "4a", 0, 0, 0], ["O", "8h", 0, 0.0294, 0.2508], ["O", "8i", 0.2237, 0.25, -0.0066]], "relaxed_in": "r²SCAN+U (U = 3 eV on Cu and 2.4 eV on Ni)", "starting_structure": "a calculated one from the Alexandria database"}, "values": {"anisotropy_constant_MJ_per_m3": null}, "ground_state": {"method": "r²SCAN+U", "program": "dft", "energy_above_hull_meV_per_atom": 87, "magnetic_order": "antiferromagnetic"}, "notes_on_the_results": {"notes": ["None of the figures below is given as a value, since r²SCAN loses the gap that the crystal has in its ground state.", "Spin–orbit coupling is added to the collinear state by second variation. In r²SCAN the spin moments within atomic spheres are Cu ±0.63, Ni ±1.60, O1 ±0.15 μB. This calculation leaves out the U, so its moments and gap differ from the ground state's. The magnetic atoms are taken to be those of Cu and Ni.", "The easiest direction comes out as b. Spins along c cost 9.42 meV per magnetic atom more, and along a, the hardest, 9.68. The barrier between the first two is K = 38.42 MJ/m³, to within about 0.66 from the k-points and their smearing.", "Orbital moments within atomic spheres, in second variation, with the spins along b and then along c, and positive where parallel to the atom's spin: Cu 0.036 and 0.089; Ni 0.071 and 0.064 μB.", "In the calculated order, spins are parallel out to 3.51 Å, and opposed in all of the Cu–Ni pairs at 3.54 Å and in none at 3.62 Å. The real crystal's pattern can be another."]}, "run_times": {"this_property": ["r²SCAN single point with force-theorem magnetic anisotropy, 3 runs (28 atoms, spin-polarised): from 71 s (54 k-points) to 9.0 min (180 k-points, 1,440-point k-mesh for the non-self-consistent bands) on 16 vCPUs (AMD EPYC), summing to 13 min.", "pymatgen, Ewald sums of magnetic dipoles: 1 s on 4 vCPUs (Intel Xeon).", "Together these used 3.5 vCPU-hours."]}}